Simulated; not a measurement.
{"formula": "PbFe3(PO4)(SO4)(OH)6", "space_group": "R3m", "property": "infrared spectrum", "method": {"name": "r²SCAN+U (U = 2.5 eV on Fe), from the harmonic vibrations at Γ and the Born charges, with those charges from Berry phases, and with the electronic permittivity in HSE06", "program": "dft", "known_error": "In our tests of r²SCAN on 200 measured infrared and Raman lines of 41 crystals, half of the frequencies were within 1.6% and nine in ten within 7%, soft ones worst, but no intensity was compared with a measurement; none of those tests was on a magnet."}, "notes": ["In our tests HSE06's electronic permittivity was 5% below the measured one in MnO, and 7 to 25% below PBEsol+U's in four oxides.", "By symmetry, the optical modes are 18A1 + 25E, seen in both Raman and infrared spectra; and 7A2, seen in neither.", "Only a few kinds of bond are examined in naming a mode's motion, so it may also stretch others.", "The magnetic order has less symmetry than the atoms, and the modes are averaged over its domains, so any splitting that it causes is left out.", "The lines are at their harmonic, transverse frequencies. Stability away from Γ wasn't calculated. Intensities are areas, averaged over directions and for a mole of the formula as it's written. A relative one has the largest as 100, and is null where symmetry forbids the line. Brackets give the direction of the field that is absorbed. Only the main shares of the kinetic energy are given.", "Harmonic stretches of bonds to H lie several per cent above the real ones.", "r²SCAN can greatly overstate the polar distortion of a salt of Pb or Bi, and the frequencies and the static permittivity may then be well off.", "The values leave out spin–orbit coupling.", "The remaining notes are on the crystal's structure and ground state.", "In our tests on oxides, the gap in r²SCAN with a U missed measured ones by 0.5 eV on average, and was about as often too wide as too narrow.", "r²SCAN+U can choose the wrong magnetic order, or give one to a crystal that really has none."], "caution": "The crystal's structure or ground state is in some doubt; see the notes after the results.", "values": {"infrared_active_lines": 43, "strongest_line_cm-1": 3239, "its_intensity_km_per_mol": 4752, "total_intensity_km_per_mol": 26557, "highest_polar_longitudinal_frequency_cm-1": 3548, "lines": [{"frequency_cm-1": 32, "symmetry": "E (⊥ c)", "relative_intensity": 3, "raman_active": true, "kinetic_energy": "Pb 66%, O 16%"}, {"frequency_cm-1": 55, "symmetry": "A1 (∥ c)", "relative_intensity": 7, "raman_active": true, "kinetic_energy": "Pb 64%, O 24%"}, {"frequency_cm-1": 107, "symmetry": "A2", "relative_intensity": null, "raman_active": false, "kinetic_energy": "Fe 55%, O 44%"}, {"frequency_cm-1": 135, "symmetry": "A2", "relative_intensity": null, "raman_active": false, "kinetic_energy": "O 99%", "motion": "turns SO₄ groups"}, {"frequency_cm-1": 144, "symmetry": "E (⊥ c)", "relative_intensity": 0, "raman_active": true, "kinetic_energy": "O 67%, S 16%", "motion": "shifts SO₄ groups"}, {"frequency_cm-1": 156, "symmetry": "E (⊥ c)", "relative_intensity": 0, "raman_active": true, "kinetic_energy": "Fe 55%, O 39%"}, {"frequency_cm-1": 160, "symmetry": "E (⊥ c)", "relative_intensity": 5, "raman_active": true, "kinetic_energy": "O 60%, Fe 29%"}, {"frequency_cm-1": 187, "symmetry": "A2", "relative_intensity": null, "raman_active": false, "kinetic_energy": "O 67%, Fe 32%"}, {"frequency_cm-1": 206, "symmetry": "E (⊥ c)", "relative_intensity": 8, "raman_active": true, "kinetic_energy": "O 51%, Fe 46%"}, {"frequency_cm-1": 219, "symmetry": "A1 (∥ c)", "relative_intensity": 0, "raman_active": true, "kinetic_energy": "O 66%, S 24%", "motion": "shifts SO₄ groups"}, {"frequency_cm-1": 219, "symmetry": "E (⊥ c)", "relative_intensity": 0, "raman_active": true, "kinetic_energy": "O 83%"}, {"frequency_cm-1": 228, "symmetry": "A1 (∥ c)", "relative_intensity": 9, "raman_active": true, "kinetic_energy": "O 78%", "motion": "shifts OH groups"}, {"frequency_cm-1": 233, "symmetry": "E (⊥ c)", "relative_intensity": 4, "raman_active": true, "kinetic_energy": "O 83%", "motion": "shifts OH groups"}, {"frequency_cm-1": 236, "symmetry": "E (⊥ c)", "relative_intensity": 12, "raman_active": true, "kinetic_energy": "O 86%", "motion": "shifts OH groups"}, {"frequency_cm-1": 273, "symmetry": "E (⊥ c)", "relative_intensity": 4, "raman_active": true, "kinetic_energy": "O 70%, Fe 29%"}, {"frequency_cm-1": 307, "symmetry": "A1 (∥ c)", "relative_intensity": 5, "raman_active": true, "kinetic_energy": "Fe 62%, O 30%"}, {"frequency_cm-1": 316, "symmetry": "A1 (∥ c)", "relative_intensity": 3, "raman_active": true, "kinetic_energy": "O 81%", "motion": "shifts OH groups"}, {"frequency_cm-1": 355, "symmetry": "E (⊥ c)", "relative_intensity": 0, "raman_active": true, "kinetic_energy": "O 92%", "motion": "shifts OH groups"}, {"frequency_cm-1": 357, "symmetry": "A1 (∥ c)", "relative_intensity": 9, "raman_active": true, "kinetic_energy": "Fe 45%, O 37%, P 17%"}, {"frequency_cm-1": 415, "symmetry": "E (⊥ c)", "relative_intensity": 0, "raman_active": true, "kinetic_energy": "O 96%", "motion": "bends PO₄ groups"}, {"frequency_cm-1": 431, "symmetry": "A1 (∥ c)", "relative_intensity": 0, "raman_active": true, "kinetic_energy": "O 87%", "motion": "shifts OH groups"}, {"frequency_cm-1": 432, "symmetry": "A2", "relative_intensity": null, "raman_active": false, "kinetic_energy": "O 94%", "motion": "shifts OH groups"}, {"frequency_cm-1": 441, "symmetry": "E (⊥ c)", "relative_intensity": 3, "raman_active": true, "kinetic_energy": "O 83%"}, {"frequency_cm-1": 452, "symmetry": "A1 (∥ c)", "relative_intensity": 1, "raman_active": true, "kinetic_energy": "O 73%, Fe 21%", "motion": "shifts OH groups"}, {"frequency_cm-1": 457, "symmetry": "E (⊥ c)", "relative_intensity": 23, "raman_active": true, "kinetic_energy": "O 74%, Fe 22%", "motion": "stretches Fe–O"}, {"frequency_cm-1": 494, "symmetry": "E (⊥ c)", "relative_intensity": 28, "raman_active": true, "kinetic_energy": "O 81%", "motion": "shifts OH groups"}, {"frequency_cm-1": 502, "symmetry": "A2", "relative_intensity": null, "raman_active": false, "kinetic_energy": "O 83%", "motion": "shifts OH groups"}, {"frequency_cm-1": 544, "symmetry": "E (⊥ c)", "relative_intensity": 1, "raman_active": true, "kinetic_energy": "O 91%", "motion": "shifts OH groups"}, {"frequency_cm-1": 556, "symmetry": "A1 (∥ c)", "relative_intensity": 8, "raman_active": true, "kinetic_energy": "O 82%, P 16%", "motion": "bends PO₄ groups"}, {"frequency_cm-1": 592, "symmetry": "E (⊥ c)", "relative_intensity": 5, "raman_active": true, "kinetic_energy": "O 67%, P 26%", "motion": "bends PO₄ groups"}, {"frequency_cm-1": 607, "symmetry": "E (⊥ c)", "relative_intensity": 0, "raman_active": true, "kinetic_energy": "O 68%, S 23%", "motion": "bends SO₄ groups"}, {"frequency_cm-1": 615, "symmetry": "A1 (∥ c)", "relative_intensity": 4, "raman_active": true, "kinetic_energy": "O 79%, S 19%", "motion": "bends SO₄ groups"}, {"frequency_cm-1": 714, "symmetry": "E (⊥ c)", "relative_intensity": 2, "raman_active": true, "kinetic_energy": "H 86%", "motion": "turns OH groups"}, {"frequency_cm-1": 728, "symmetry": "A1 (∥ c)", "relative_intensity": 21, "raman_active": true, "kinetic_energy": "H 94%", "motion": "turns OH groups"}, {"frequency_cm-1": 861, "symmetry": "E (⊥ c)", "relative_intensity": 3, "raman_active": true, "kinetic_energy": "H 94%", "motion": "turns OH groups"}, {"frequency_cm-1": 922, "symmetry": "A1 (∥ c)", "relative_intensity": 3, "raman_active": true, "kinetic_energy": "H 79%, O 18%", "motion": "turns OH groups"}, {"frequency_cm-1": 966, "symmetry": "E (⊥ c)", "relative_intensity": 75, "raman_active": true, "kinetic_energy": "O 55%, P 33%", "motion": "stretches P–O antisymmetrically"}, {"frequency_cm-1": 969, "symmetry": "A1 (∥ c)", "relative_intensity": 0, "raman_active": true, "kinetic_energy": "O 84%", "motion": "stretches P–O symmetrically"}, {"frequency_cm-1": 995, "symmetry": "A1 (∥ c)", "relative_intensity": 0, "raman_active": true, "kinetic_energy": "O 99%", "motion": "stretches S–O symmetrically"}, {"frequency_cm-1": 996, "symmetry": "A2", "relative_intensity": null, "raman_active": false, "kinetic_energy": "H 93%", "motion": "turns OH groups"}, {"frequency_cm-1": 1053, "symmetry": "E (⊥ c)", "relative_intensity": 43, "raman_active": true, "kinetic_energy": "H 40%, O 35%, S 25%", "motion": "stretches S–O antisymmetrically"}, {"frequency_cm-1": 1057, "symmetry": "A2", "relative_intensity": null, "raman_active": false, "kinetic_energy": "H 93%", "motion": "turns OH groups"}, {"frequency_cm-1": 1059, "symmetry": "E (⊥ c)", "relative_intensity": 4, "raman_active": true, "kinetic_energy": "H 82%", "motion": "turns OH groups"}, {"frequency_cm-1": 1080, "symmetry": "A1 (∥ c)", "relative_intensity": 28, "raman_active": true, "kinetic_energy": "O 55%, P 42%", "motion": "stretches P–O antisymmetrically"}, {"frequency_cm-1": 1113, "symmetry": "E (⊥ c)", "relative_intensity": 3, "raman_active": true, "kinetic_energy": "H 56%, O 27%, S 17%", "motion": "turns OH groups"}, {"frequency_cm-1": 1131, "symmetry": "A1 (∥ c)", "relative_intensity": 19, "raman_active": true, "kinetic_energy": "O 54%, S 45%", "motion": "stretches S–O antisymmetrically"}, {"frequency_cm-1": 3239, "symmetry": "E (⊥ c)", "relative_intensity": 100, "raman_active": true, "kinetic_energy": "H 94%", "motion": "stretches O–H"}, {"frequency_cm-1": 3324, "symmetry": "A1 (∥ c)", "relative_intensity": 36, "raman_active": true, "kinetic_energy": "H 94%", "motion": "stretches O–H"}, {"frequency_cm-1": 3492, "symmetry": "E (⊥ c)", "relative_intensity": 56, "raman_active": true, "kinetic_energy": "H 94%", "motion": "stretches O–H"}, {"frequency_cm-1": 3540, "symmetry": "A1 (∥ c)", "relative_intensity": 19, "raman_active": true, "kinetic_energy": "H 94%", "motion": "stretches O–H"}]}, "structure": {"cell": {"a": 7.317, "c": 16.776}, "sites": [["Pb", "3a", 0, 0, -0.0021], ["Fe", "9b", 0.164, 0.836, 0.8279], ["H", "9b", 0.1337, 0.8663, 0.556], ["H", "9b", 0.1978, 0.8022, 0.1083], ["P", "3a", 0, 0, 0.6843], ["S", "3a", 0, 0, 0.3091], ["O", "3a", 0, 0, 0.3967], ["O", "3a", 0, 0, 0.5937], ["O", "9b", 0.1144, 0.8856, 0.7172], ["O", "9b", 0.1264, 0.8736, 0.1303], ["O", "9b", 0.207, 0.793, 0.5357], ["O", "9b", 0.2229, 0.7771, 0.9461]], "relaxed_in": "r²SCAN+U (U = 2.5 eV on Fe)", "starting_structure": "a measured one from the Crystallography Open Database"}, "ground_state": {"method": "r²SCAN+U", "program": "dft", "energy_above_hull_meV_per_atom": 0, "magnetic_order": "antiferromagnetic"}, "notes_on_the_results": {"notes": ["The Born charges, as means over directions and each element's atoms, are 3.46 for Pb, 3.61 for Fe, 0.64 for H, 4.02 for P, 4.13 for S and −1.88 for O. A line's dipole needn't follow from the mean Born charges, since their principal values run from 3.01 to 4.36 for Pb, from 0.29 to 1.44 for H and from −3.23 to −0.93 for O.", "The remaining notes are on the crystal's structure and ground state.", "A non-collinear magnetic order, of which none was calculated, is likely to be lower.", "In its magnetic order, a distortion shifts atoms by up to 0.08 Å, which is averaged out in the structure that is given."]}, "run_times": {"this_property": ["r²SCAN+U finite-difference Γ-point phonons with their ground state (52 atoms, 32 k-points, spin-polarised): 2.4 h on 16 vCPUs (AMD EPYC).", "r²SCAN+U single point with Berry-phase polarisation, 157 runs (52 atoms, 48 k-points, spin-polarised): 48 to 93 s each on 16 vCPUs (AMD EPYC), summing to 3.0 h.", "HSE06 single point (52 atoms, 12 k-points, spin-polarised): 1.9 min on 16 vCPUs (AMD EPYC).", "HSE06 DFPT permittivity and Born charges with their ground state (52 atoms, 12 k-points, further k-points of its own for the field's response, spin-polarised): 11 min on 32 vCPUs (AMD EPYC).", "Together these used 94 vCPU-hours."]}}